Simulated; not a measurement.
{"formula": "Fr2RbCmF6", "space_group": "Fm-3m", "property": "electric field gradients and quadrupole couplings", "method": {"name": "r²SCAN", "program": "dft", "known_error": "In our tests on 74 crystals, none a known magnet or with a U, 83 quadrupole couplings lay typically 10% from the measured ones, but small ones can be far off, and in four salts with nearly degenerate d orbitals Fe's Mössbauer splittings were mostly 1.6 to 3 times too large."}, "notes": ["The gradients are for atoms at rest. Vzz is the tensor's principal value of largest size.", "Spin–orbit coupling is left out, which can move the gradients at and beside Cm. In our tests it moved some heavy elements' by next to nothing, and Bi's in Bi₂Se₃ by over half.", "The gradients are those of the magnetic state, whose order, uneven filling of the orbitals or slight distortion can give a site a gradient or an asymmetry that the structure's symmetry forbids. Where it makes a site's atoms differ, the largest is given.", "The remaining notes are on the crystal's structure and ground state.", "Nearly all the compounds of Cm and Fr from which the hull is built are copies of like elements' compounds, so a missing competing phase is likelier than usual.", "The gap of a halide in r²SCAN is typically 25 to 35% too narrow, by our tests.", "With spin–orbit coupling a gap in r²SCAN is usually too narrow, so it needn't be nearer the real one than the gap without.", "r²SCAN can choose the wrong magnetic order, or give one to a crystal that really has none."], "caution": "The crystal's structure or ground state is in some doubt; see the notes after the results.", "structure": {"cell": {"a": 9.879}, "sites": [["Fr", "8c", 0.25, 0.25, 0.25], ["Rb", "4a", 0, 0, 0], ["Cm", "4b", 0.5, 0.5, 0.5], ["F", "24e", 0.2707, 0, 0]], "relaxed_in": "r²SCAN", "starting_structure": "a guess, made by putting other elements into another crystal's structure, with its cell estimated from like compounds, by learned potentials and a fit to DFT's volumes"}, "values": {"sites": {"Fr": {"Vzz_1e21_V_per_m2": 0.0}, "Rb": {"Vzz_1e21_V_per_m2": 0.0}, "Cm": {"Vzz_1e21_V_per_m2": 0.0}, "F": {"Vzz_1e21_V_per_m2": -0.172, "asymmetry": 0.0, "Vzz_axis": "along ⟨100⟩ (towards a neighbouring Cm)"}}}, "ground_state": {"method": "r²SCAN", "program": "dft", "energy_above_hull_meV_per_atom": 13, "magnetic_order": "ferromagnetic", "kind_of_order_is_decided_in_this_method": false}, "notes_on_the_results": {"notes": ["Among the atoms of F, Vzz lies along 3 different directions.", "By Löwdin's projections, F's p orbital along the axis of Vzz holds 1.88 electrons, and the two across it 1.91 each on average. These counts move charge from anions to cations, so they compare only between sites with like neighbours, and to about 0.03 electron. In our tests an imbalance of under 0.2 electron followed the gradient poorly.", "The remaining notes are on the crystal's structure and ground state.", "The magnetic order is undecided, since the lowest states are too close to rank with confidence.", "The gap depends on the order: in r²SCAN and on the same k-points, another state, with opposed spins and no net moment, has a gap that is 0.07 eV wider."]}, "run_times": {"this_property": ["r²SCAN single point with electric field gradients (10 atoms, 6×6×6 k-mesh, spin-polarised): 52 s on 4 vCPUs (Intel Xeon).", "r²SCAN single point (10 atoms, 6×6×6 k-mesh, spin-polarised): 55 s on 4 vCPUs (Intel Xeon).", "Together these used 7.1 vCPU-minutes."]}}